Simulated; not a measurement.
{"formula": "CuMgP4O12", "space_group": "C2/c", "property": "relaxed structure and formation energy", "method": {"name": "r²SCAN", "program": "dft", "known_error": "On oxides and halides in our tests, it missed measured formation enthalpies by 0.07 eV per atom and volumes by 1% on average. Its competing phases and elements may have used any of our builds. Put on one zero, their energies agreed within 0.13 meV per atom in nine of ten, but about one magnetic run in fifty ended in another state."}, "notes": ["DFT took every step of the relaxation. No distortion of lower symmetry was looked for, except any that an order of spins or orbitals brings, so the crystal may be unstable against one.", "The hull is built from a list of measured and predicted phases of these elements, in the same method. Most of those were relaxed by a learned potential and then loosely by DFT, which in a few left the potential's cell as it was.", "In our tests the cohesive energies of 22 transition metals missed by 0.4 eV per atom on average, and a compound carries its elements' errors in proportion.", "A label such as P1 counts that element's sites, in the structure's order.", "The formation energy is relative to fcc Cu, hcp Mg, black P (measured enthalpies usually start from red P or else from white P, which lies higher) and O₂ molecules.", "Our list of phases has no other structure of this formula, so none was compared.", "r²SCAN can choose the wrong magnetic order, or give one to a crystal that really has none."], "caution": "Some of these results are doubtful; see the notes after them.", "structure": {"cell": {"a": 11.575, "b": 8.355, "c": 9.914, "beta": 119.07}, "sites": [["Cu", "4c", 0.25, 0.25, 0], ["Mg", "4e", 0, 0.5464, 0.25], ["P", "8f", 0.0103, 0.238, 0.4787], ["P", "8f", 0.1959, 0.0107, 0.7078], ["O", "8f", 0.037, 0.3767, 0.4076], ["O", "8f", 0.054, 0.2648, 0.9216], ["O", "8f", 0.0734, 0.1086, 0.1515], ["O", "8f", 0.1461, 0.1457, 0.5774], ["O", "8f", 0.1935, 0.4264, 0.7993], ["O", "8f", 0.2193, 0.0772, 0.8572]], "relaxed_in": "r²SCAN", "before_relaxation": {"source": "a calculated one from the Materials Project", "space_group": "C2/c", "cell": {"a": 11.929, "b": 8.378, "c": 10.049, "beta": 118.68}, "sites": [["Cu", "4c", 0.25, 0.25, 0], ["Mg", "4e", 0, 0.5485, 0.25], ["P", "8f", 0.0073, 0.2397, 0.4768], ["P", "8f", 0.195, 0.0116, 0.696], ["O", "8f", 0.0289, 0.3787, 0.4023], ["O", "8f", 0.0491, 0.2647, 0.9169], ["O", "8f", 0.0763, 0.1071, 0.1499], ["O", "8f", 0.1413, 0.1473, 0.5666], ["O", "8f", 0.2016, 0.4242, 0.8227], ["O", "8f", 0.2316, 0.078, 0.8486]]}}, "values": {"formation_energy_eV_per_atom": -2.279, "energy_above_hull_meV_per_atom": 4, "cohesive_energy_eV_per_atom": 5.24, "band_gap_eV": 1.23, "gap_is_direct": false, "least_direct_gap_eV": 1.24, "density_g_per_cm3": 3.2, "volume_Å3_per_atom": 11.64, "magnetic_order": "ferromagnetic", "kind_of_order_is_decided_in_this_method": false, "net_moment_μB_per_formula_unit": 1.0, "dimensions_of_bonding": 3, "is_polar": false, "nearest_neighbours_Å": {"P–O": 1.47, "Cu–O": 1.93, "Mg–O": 2.0}, "neighbours": {"Cu": "6 O (2 at 1.93, 2 at 2.01 and 2 at 2.30 Å) [CuO₆ octahedron, uneven bonds, angles 80 to 100°]", "Mg": "6 O (2 at 2.00, 2 at 2.06 and 2 at 2.18 Å) [MgO₆ octahedron, angles 82 to 96°]", "P1 and P2": "4 O at 1.47 to 1.60 Å", "O1": "1 P at 1.47 Å and 1 Mg at 2.00 Å", "O2": "1 P at 1.52 Å, 1 Cu at 2.01 Å and 1 Mg at 2.18 Å", "O3 and O4": "2 P at 1.59 to 1.60 Å (134 to 142° apart)", "O5": "1 P at 1.49 Å, 1 Mg at 2.06 Å and 1 Cu at 2.30 Å", "O6": "1 P at 1.48 Å and 1 Cu at 1.93 Å (P–O–Cu 153°)"}, "shortest_distances_of_other_pairs_Å": {"Cu–Mg": 3.23}, "lowest_mixture_of_other_formulas": [{"formula": "CuP2O6", "space_group": "C2/c", "share_of_atoms": 0.5, "formation_energy_eV_per_atom": -1.973, "structure_is_from": "the Materials Project"}, {"formula": "MgP2O6", "space_group": "C2/c", "share_of_atoms": 0.5, "formation_energy_eV_per_atom": -2.593, "structure_is_from": "the Materials Project"}], "energy_above_that_mixture_meV_per_atom": 4}, "notes_on_the_results": {"notes": ["Through its 6 O, Cu shares edges with 2 Mg, and corners with 6 P. Through its 6 O, Mg shares edges with 2 Cu, and corners with 6 P. Through its 4 O, P1 shares corners with 1 Cu, 2 Mg and 2 P (P–O–P 134 to 142°). Through its 4 O, P2 shares corners with 2 Cu, 1 Mg and 2 P (P–O–P 134 to 142°).", "Started from a learned potential's guess instead, DFT ends with 24 of the 36 atoms over 0.15 Å from the places that are given, by up to 0.32 Å for O, in a cell that is strained by up to 5%, and with other spins. That is 51 meV higher for all 36 atoms together, though on another k-mesh.", "The magnetic order is undecided, since the lowest states are too close to rank with confidence.", "The band gap is indirect, from Γ to a point near k = (0.43, 0, 0.15). Both edges of the gap belong to the minority spin. The least direct gap within one spin lies at a point near k = (0.44, 0, 0). Here k is in the reciprocal axes of the conventional cell.", "Without a U, the gap in r²SCAN of a compound with moments on an open d shell can be several times too narrow."]}, "run_times": {"relaxation_and_ground_state": ["The learned potential PET-MAD, first guess at the structure, which DFT may not use (36 atoms): 17 s on 4 vCPUs (AMD EPYC).", "r²SCAN single point, 28 runs: from 8 s (36 atoms, 36 k-points, light settings) to 79 s (72 atoms, 64 k-points, spin-polarised) on 16 vCPUs (AMD EPYC), summing to 14 min.", "r²SCAN relaxation, 3 runs (36 atoms, spin-polarised): from 28 s (36 k-points, 6 steps) to 51 s (48 k-points, 8 steps) on 16 vCPUs (AMD EPYC), summing to 1.9 min.", "r²SCAN single point with band energies, 2 runs (36 atoms, 128 k-points, spin-polarised): 42 s (bands at 27 k-points) and 51 s (bands at 73 k-points) on 16 vCPUs (AMD EPYC).", "Together these used 4.8 vCPU-hours."]}}